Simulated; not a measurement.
{"material": "amorphous Si₇₈Ca₂₂ oxide", "family": "silicate glasses and oxynitrides", "design": {"base": "Si", "second": "Ca", "second_percent": 22, "third": null, "third_percent": 0, "fourth": null, "fourth_percent": 0, "nitrogen": 0}, "nominal_atomic_percent": {"Ca": 7.91, "O": 64.03, "Si": 28.06}, "method": "One cell of this glass, which learned potentials quenched from the melt and DFT then relaxed. One cell's values scatter about the glass's. Springs kept the hot anions from pairing. So fast a quench leaves more disorder than a real glass has, and the composition may really crystallise or unmix. VASP then calculated the cells in r²SCAN+rVV10 at one k-point, without spin. A cell counts as relaxed if no force is over 0.15 eV/Å. A learned potential proposes how the ions follow a strain or a field, and directions in which it slides are pinned. That can leave one cell's modulus a fifth too high. The moduli are Voigt's averages, an upper bound. Neighbours are counted within 1.32 times the cation's usual distance to its three nearest anions, and their means are over the cations. The mean bond length averages each kind of bond's median. The formation energy is from the elements' crystals and molecules, whose runs had their own cutoff and k-meshes, with no correction. The electrons' responses are plain r²SCAN's. The spectrum is of independent electrons on a finer mesh, with the empty bands raised by HSE06's shift. Tauc's line is fitted where α is 30,000 to 200,000 per cm, and no gap is given where it ends well below the cells' lowest transitions. The index is at 633 nm, from ε∞ in a finite field, with that spectrum's dispersion.", "check_against_measurements": {"summary": "Against measurements on dense films and bulk glasses of oxides and oxynitrides, this method's mean error, and its root-mean-square error in a change, were: density 1% low and 5% (45 cases); Young's modulus 18% low and 21% (29 cases); index 1% high and 3% (34 cases); dielectric constant κ 3% low and 37% (76 cases); Tauc gap 13% low and 23% (31 cases, and 1 with no value). Over amorphous materials of all sorts, they were 1% high and 2% for 50 bond lengths, and 1% high and 13% for 53 coordination numbers. No formation energy or thermal conductivity was compared.", "properties": {"density": {"bar": "met", "least_change_taken_as_resolved": "12%"}, "Young's modulus": {"bar": "missed, with an error in a change of 21% (23% among films), against a bar of 11% and 64% for predicting no change", "least_change_taken_as_resolved": "26%"}, "refractive index": {"bar": "missed, with an error in a change of 4.1% among films, against a bar of 3.5% and 19% for predicting no change", "least_change_taken_as_resolved": "7%"}, "dielectric constant κ": {"bar": "missed, with an error in a change of 37% (45% among films), against a bar of 15% and 90% for predicting no change", "least_change_taken_as_resolved": "45%"}, "Tauc gap": {"bar": "missed, with an error in a change of 23%, against a bar of 9% and 39% for predicting no change", "least_change_taken_as_resolved": "26%"}, "mean bond length": {"bar": "missed, with an error in a change of 2.7% among films, against a bar of 2% and 22% for predicting no change", "least_change_taken_as_resolved": "4%"}, "mean coordination number": {"bar": "missed, with an error in a change of 13% (15% among films), against a bar of 10% and 69% for predicting no change", "least_change_taken_as_resolved": "17%"}}}, "atoms_in_the_cell": {"Ca": 8, "O": 64, "Si": 28}, "density_g_per_cm3": 2.455, "youngs_modulus_gpa": 59.971, "mean_coordination": 4.333, "mean_bond_length_angstrom": 1.833, "formation_energy_ev_per_atom": -3.042, "bulk_modulus_gpa": 39.048, "shear_modulus_gpa": 24.104, "failures": [], "structure_from_the_learned_potential": {"cubic_cell_side_angstrom": 11.341, "positions_angstrom": {"Ca": [[4.173, 1.902, 8.498], [5.047, 8.892, 5.534], [7.23, 2.779, 3.258], [6.104, 7.286, 9.541], [6.223, 9.704, 1.486], [7.78, 0.763, 6.839], [1.088, 1.75, 7.017], [4.875, 4.229, 10.926]], "O": [[8.13, 1.508, 1.199], [0.493, 9.149, 7.148], [11.228, 2.883, 5.308], [10.231, 0.953, 6.635], [2.703, 9.619, 9.942], [7.245, 11.328, 8.847], [5.381, 8.479, 3.373], [8.106, 7.734, 8.958], [8.866, 6.137, 6.133], [9.486, 6.659, 11.009], [8.29, 5.021, 1.365], [10.85, 4.773, 0.892], [0.907, 9.613, 0.425], [3.58, 6.061, 6.702], [4.196, 8.337, 8.038], [2.425, 8.684, 5.35], [5.381, 3.782, 8.793], [3.75, 2.303, 10.655], [6.282, 6.025, 11.337], [4.373, 4.202, 5.053], [8.531, 1.91, 4.902], [0.83, 3.607, 2.856], [9.121, 4.214, 10.259], [5.94, 2.604, 6.603], [6.688, 5.186, 7.014], [1.809, 2.285, 8.981], [1.684, 0.599, 10.944], [7.395, 7.489, 2.134], [6.52, 0.078, 2.876], [9.401, 1.647, 10.24], [4.731, 10.912, 8.969], [10.647, 5.168, 4.326], [6.599, 6.955, 4.982], [2.801, 10.393, 7.361], [5.993, 10.898, 5.517], [0.816, 7.341, 3.436], [1.489, 3.164, 0.279], [10.32, 8.592, 1.75], [11.202, 9.649, 3.978], [4.041, 6.128, 9.411], [0.038, 6.793, 6.225], [3.351, 2.098, 6.356], [1.634, 11.246, 2.859], [5.882, 5.747, 2.617], [3.376, 10.501, 1.041], [7.945, 3.02, 8.191], [10.681, 7.288, 8.751], [4.071, 10.865, 3.71], [1.784, 4.593, 5.181], [10.022, 11.053, 0.749], [5.797, 2.741, 1.428], [7.5, 4.518, 4.508], [2.76, 8.804, 2.795], [6.988, 2.676, 10.53], [6.104, 9.304, 10.532], [1.815, 7.157, 8.19], [10.617, 2.183, 1.251], [5.189, 1.827, 4.308], [3.232, 6.518, 4.186], [6.086, 0.339, 11.28], [9.718, 7.556, 4.158], [1.287, 11.126, 5.476], [10.735, 0.868, 3.924], [9.946, 9.081, 10.47]], "Si": [[2.28, 7.796, 3.933], [6.991, 6.018, 1.401], [10.052, 1.662, 5.212], [0.473, 4.074, 4.365], [2.176, 10.454, 11.239], [9.569, 1.233, 0.487], [8.397, 2.857, 9.766], [0.514, 11.104, 4.008], [6.273, 7.167, 3.369], [4.613, 2.665, 5.574], [10.627, 9.579, 0.481], [6.198, 10.764, 9.874], [3.377, 6.779, 8.161], [7.418, 5.605, 5.606], [0.375, 7.573, 7.603], [3.233, 5.311, 5.303], [10.15, 6.403, 5.233], [2.997, 10.393, 2.621], [0.296, 3.426, 1.32], [5.541, 0.216, 4.105], [6.497, 3.73, 7.693], [9.444, 5.159, 0.196], [6.632, 1.776, 0.514], [9.45, 7.695, 9.736], [3.625, 9.78, 8.641], [10.818, 8.275, 3.238], [1.698, 9.802, 6.319], [2.17, 2.129, 10.543]]}}, "structure_relaxed_by_dft": {"cubic_cell_side_angstrom": 11.296, "positions_angstrom": {"Ca": [[4.173, 1.836, 8.446], [5.091, 8.805, 5.602], [7.195, 2.766, 3.258], [6.047, 7.219, 9.55], [6.318, 9.644, 1.529], [7.771, 0.693, 6.808], [1.093, 1.804, 6.956], [4.798, 4.172, 10.9]], "O": [[8.108, 1.571, 1.231], [0.555, 9.178, 7.112], [11.149, 2.903, 5.26], [10.215, 0.942, 6.591], [2.58, 9.59, 9.813], [7.205, 11.277, 8.829], [5.384, 8.442, 3.406], [8.004, 7.715, 8.844], [8.851, 6.099, 6.17], [9.37, 6.638, 10.916], [8.281, 4.966, 1.366], [10.845, 4.808, 0.841], [0.822, 9.542, 0.365], [3.572, 6.058, 6.673], [4.186, 8.277, 8.035], [2.447, 8.667, 5.288], [5.349, 3.726, 8.774], [3.752, 2.185, 10.613], [6.241, 5.932, 0.02], [4.374, 4.189, 5.031], [8.467, 1.863, 4.886], [0.864, 3.65, 2.829], [9.098, 4.169, 10.213], [5.917, 2.563, 6.576], [6.658, 5.137, 7.009], [1.83, 2.29, 8.92], [1.571, 0.604, 10.871], [7.377, 7.418, 2.139], [6.571, 0.079, 2.886], [9.369, 1.603, 10.225], [4.713, 10.831, 9.008], [10.617, 5.2, 4.306], [6.592, 6.906, 5.0], [2.895, 10.366, 7.263], [5.928, 10.841, 5.501], [0.809, 7.327, 3.416], [1.527, 3.182, 0.255], [10.224, 8.549, 1.768], [11.169, 9.634, 3.972], [3.99, 6.058, 9.403], [0.051, 6.811, 6.225], [3.331, 2.085, 6.315], [1.623, 11.207, 2.781], [5.861, 5.685, 2.65], [3.307, 10.45, 0.932], [7.924, 2.971, 8.154], [10.618, 7.41, 8.733], [4.08, 10.847, 3.579], [1.779, 4.577, 5.186], [9.96, 11.026, 0.842], [5.749, 2.747, 1.432], [7.528, 4.493, 4.505], [2.763, 8.766, 2.72], [6.955, 2.638, 10.489], [6.121, 9.229, 10.545], [1.797, 7.131, 8.189], [10.603, 2.222, 1.247], [5.176, 1.815, 4.271], [3.232, 6.484, 4.142], [6.103, 0.308, 11.29], [9.659, 7.571, 4.2], [1.334, 11.132, 5.405], [10.695, 0.896, 3.871], [9.714, 9.094, 10.482]], "Si": [[2.292, 7.774, 3.877], [6.964, 5.938, 1.421], [10.003, 1.658, 5.173], [0.473, 4.092, 4.339], [2.075, 10.405, 11.133], [9.543, 1.251, 0.532], [8.368, 2.81, 9.733], [0.526, 11.092, 3.953], [6.259, 7.115, 3.387], [4.599, 2.645, 5.538], [10.503, 9.542, 0.5], [6.187, 10.693, 9.883], [3.35, 6.734, 8.15], [7.414, 5.563, 5.62], [0.383, 7.614, 7.592], [3.23, 5.296, 5.278], [10.114, 6.405, 5.249], [2.989, 10.357, 2.524], [0.332, 3.463, 1.294], [5.529, 0.202, 4.07], [6.47, 3.676, 7.675], [9.41, 5.145, 0.174], [6.6, 1.771, 0.538], [9.326, 7.714, 9.673], [3.608, 9.733, 8.596], [10.759, 8.258, 3.249], [1.749, 9.808, 6.246], [2.162, 2.099, 10.486]]}}, "run_times": ["melt and quench on the learned potential PET-MAD-S 1.6 (with VASP's single points, to correct its pressure), 6 runs (100 atoms): 4,132 to 8,112 s each on 4 vCPUs (AMD EPYC, Intel Xeon).", "r²SCAN+rVV10 relaxation in VASP, 6 runs (100 atoms): 493 to 1,715 s each on 16 vCPUs (AMD EPYC, Intel Xeon).", "r²SCAN response to a field in VASP, 4 runs (100 atoms): 1,079 to 2,523 s each on 16 vCPUs (AMD EPYC, Intel Xeon).", "r²SCAN response to a field in VASP (again, by damped steps, as the Born charges had missed their sum rule), 3 runs (100 atoms): 2,355 to 3,127 s each on 16 vCPUs (AMD EPYC).", "r²SCAN+rVV10 force constants in VASP, 4 runs (100 atoms): 554 to 957 s each on 16 vCPUs (AMD EPYC).", "r²SCAN+rVV10 elastic constants in VASP, 6 runs (100 atoms): 883 to 1,369 s each on 16 vCPUs (AMD EPYC, Intel Xeon).", "HSE06 levels in VASP, 4 runs (100 atoms): 143 to 207 s each on 16 vCPUs (AMD EPYC, Intel Xeon).", "r²SCAN optical spectrum in VASP, 4 runs (100 atoms): 477 to 852 s each on 16 vCPUs (AMD EPYC)."]}